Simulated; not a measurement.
{"title": "Selective deposition: a molecule's loss from a full layer of SiPh(OMe)₃ [trimethoxy(phenyl)silane] on amorphous SiO₂ with 4.1 OH per nm², by H₂O [water]", "notation": "A star marks what is bound to the surface. Where an atom or a bond is called the face's, it may be the layer's.", "scope": "Only a few sorts of loss were searched, and “the by-product” is whatever leaves the layer. No other isomer of what leaves was searched.", "series": [{"series": "Selective deposition: a molecule's loss from a layer of SiPh(OMe)₃ [trimethoxy(phenyl)silane] on each surface, by H₂O [water]", "what_changes": "the surface"}, {"series": "Selective deposition: a molecule's loss from a layer of each inhibitor on amorphous SiO₂ with 4.1 OH per nm², by H₂O [water]", "what_changes": "the inhibitor"}, {"series": "Selective deposition: a molecule's loss from a layer of SiPh(OMe)₃ [trimethoxy(phenyl)silane] on amorphous SiO₂ with 4.1 OH per nm², by each co-reactant", "what_changes": "the co-reactant"}], "method": {"slab": "The slab was cut from a glass that the learned potential PET-MAD-S 1.6 quenched from the melt, and that r²SCAN+rVV10 relaxed to zero stress. Its lower part is held, and the cut bonds there are capped with H or OH. That potential chose which silanols to condense, and annealed the top, and r²SCAN+rVV10 then chose among several forms. It carries a layer of SiC₈H₁₁O₂ from SiPh(OMe)₃, held by Si–O bonds, in place of some of the face's H (SiPh(OMe)₃ + H* → SiC₈H₁₁O₂* + CH₄O), with 3 in the cell, or 2.1 per nm². Learned potentials proposed that packing, and it's full by our own criterion. For each sort of loss up to three molecules were tried, from the half that the potential finds better held (or the nearest pairs, for a disulfide), and the easiest is given. A weaker one may go sooner, and the last ones later. For this record DFT relaxed all but the 34 held atoms of the slab's 164 (Si₃₂C₂₄H₄₂O₆₆), in a periodic cell of 12.05 by 12.04 Å at 91° (1.45 nm²) that is 32.5 Å high.", "dft": "Plane-wave PAW DFT, with a cutoff of 540 eV (around which the plane waves fade out), the Γ point alone, Gaussian smearing of 0.01 eV and a dipole correction. Each gas is one molecule in a box, at the same cutoff. Structures were converged on r²SCAN+rVV10's own forces, to 0.03 eV/Å unless a doubt says otherwise, by our optimiser, in which a learned potential only chooses the next point. Each energy is then a single point with a search for lower electronic states, magnetic ones included. The values in HSE06-D3(BJ), optB88-vdW, rev-vdW-DF2 and ωB97M-V are such single points on r²SCAN+rVV10's structures, and not those methods' own minima or saddles.", "search_for_poses": "The bound state is the lowest unreacted one that the searches for reactions met, so only places near the reacting sites were tried.", "search_for_reactions": "The sorts of reaction were chosen by rule, from the molecule's groups and the face's sites. Each was searched with the potential PET-MAD (PET-MAD-S 1.6, learned from r²SCAN without spin), with D3(BJ) added, from many docked starts at a few sites of each kind, by climbing from half-made bonds and by driving them. DFT followed the likeliest paths of the likeliest sorts, going by their tops and by how firmly their products are held. A product is its own path's, and a lower one may lie at another site. A saddle has a negative curvature in DFT, and was followed down on both sides. No barrier was searched for between the gas, the bound state and a path's own start. A lower path, or another reaction altogether, may exist.", "warnings": "The optimiser's points go through the program's interface for dynamics, which can warn of a trajectory's energy whenever the search jumps to an unrelated structure. A real change of electronic state at a given structure shows against its single point, and is then listed as a doubt.", "states": "All of these are r²SCAN+rVV10's, unless a key names another method. An atom's number is its place in the cell, and a bonded neighbour is any atom within about 1.3 times the sum of the covalent radii, which at a saddle can be a mere contact. Energies count from the surface before the step, with any arriving gas far away. An imaginary wavenumber is from DFT's curvature along a direction that the optimiser's model gave, so its size is a lower limit. A slab's gap and edges are those of the whole thin slab at its k-points, surface states and underside included, so they aren't the material's own. Where a molecule has no bound empty level, its LUMO is a state of its box. The dipole is the whole cell's, and is positive where its positive end is on top. Lists of vibrations hold the other atoms still, and so can give a smaller imaginary one. Positions are those of the molecule and the atoms that hold it, with the vacuum along +z."}, "known_errors": ["This method's transition states missed our check against measurements: r²SCAN+rVV10 put 18 of 19, mostly of small molecules on silicon and metals, lower against the gas than experiments do, and was off by 0.38 eV on average (76% of their mean size, or 3.7 decades in a rate at 250 °C), and rev-vdW-DF2 by 0.30 eV (59%). A second check judged r²SCAN+rVV10's mean errors by pass marks that we fixed beforehand. Its measurements are mostly of small molecules, and its desorptions mostly of weakly bound ones, near 200 K. The 55 free-energy barriers to desorption from metals were 22% off, mostly too high, which passes, but is no better than guessing one value for all (rev-vdW-DF2 was 30% off, mostly too low, and misses). Without Au and Ag r²SCAN+rVV10's error is 32%, which would miss. The 31 on bare oxides and graphite were 18% off, which passes (rev-vdW-DF2 was 29% off, and misses). The 20 prefactors of desorption were 1.5 decades off, mostly too high, which only just passes, but is no better than guessing one value for all. The 16 free-energy barriers to a first reaction on metals were 26% off, mostly too low, which misses (rev-vdW-DF2 was 26% off, mostly too low, and misses). The 14 free-energy barriers to a layer's decomposition on metals were 51% off, mostly too high, which misses, and is no better than guessing one value for all (rev-vdW-DF2 was 50% off, and misses). The worst was four times too high, in a perfect layer that left its fragments no free site, and 3 more layers gave no value. The 10 chances that a precursor reacts at a collision were 4.2 decades off, too high in 8, which misses, and is no better than guessing one value for all (rev-vdW-DF2 was 4.0 decades off, too high in 8, and misses). About half of those references are our estimates from the dose that saturates a face, whereas the calculation is for its best site. The 12 chances that H₂ or CH₄ reacts at a collision with a metal were 1.6 decades off, too high in 12, which passes (rev-vdW-DF2 was 1.0 decades off, too high in 10, and passes). The 43 full layers' densities were 27% off, which misses. On metals the outcome was right for 42 of 43 molecules that react on heating, and 18 of 27 that leave whole, which misses. Another 5 of its slowest cases hadn't ended. No rate was checked for a precursor of Mo, Ru or Hf, on a native oxide, or for any precursor on a layer.", "Outside the rates, energies are electronic ones, extrapolated to no smearing, with no zero-point, thermal or entropy terms and no spin–orbit coupling. They hold for this slab and coverage, and the slab's size wasn't varied for this case.", "The layer is one small, perfect patch, and its neighbours' rearranging adds noise to every energy. A molecule beside a gap, a step or an earlier loss may go much sooner. One that has made further bonds to the face or to its neighbours, which this layer leaves out, may go much later.", "These are calculated steps on ideal slabs, and no forecast of whether or where a film grows, even where the methods agree. A rule that we built on such steps called 22 of 50 published cases of selective deposition rightly (44%), where always saying “no selectivity” gets 25.", "The SiO₂ slab isn't in its lowest form. The values here count from the slab as it was prepared, unless they say otherwise."], "doubts": ["This is one patch of 1.5 nm² of one glass, whose sites differ from each other and from other patches'. It has strained small rings, and hollows about 5 Å deep.", "Some of these results are doubtful; see the notes after them."], "binding": {"value": {"quantity": "adsorption energy, which is negative where it binds. With its sign turned it's the barrier to desorption, if none lies in the way of adsorption", "eV": {"r²SCAN+rVV10": -0.75, "HSE06-D3(BJ)": -0.64, "optB88-vdW": -0.75, "rev-vdW-DF2": -0.68, "ωB97M-V": -0.69}, "agreement": "The slab's 5 methods with dispersion agree on the sign, and span 0.11 eV, or 15% of r²SCAN+rVV10's value."}, "held_by": "1 hydrogen bond between its O and the face's H and 2 hydrogen bonds between its H and the face's O", "shortest_distances_Å": {"its O to the face's H": 1.76, "its H to the face's O": 1.76}, "states": {"the surface alone": {"bonded_neighbours_Å": {"H95": "O94 0.96", "O134": "C133 1.43, Si121 1.62"}, "bader_charges_e": {"H95": 0.62, "O134": -1.42}, "gap_eV": {"r²SCAN+rVV10": 4.89, "HSE06-D3(BJ)": 5.66}, "band_edges_from_the_vacuum_eV": {"r²SCAN+rVV10": {"highest_filled": -6.25, "lowest_empty": -1.37}, "HSE06-D3(BJ)": {"highest_filled": -6.68, "lowest_empty": -1.02}}, "dipole_e_Å": 0.12}, "the free molecule": {"bonded_neighbours_Å": {"O165": "H166 0.96, H167 0.96", "H166": "O165 0.96"}, "bader_charges_e": {"O165": -1.13, "H166": 0.57}, "homo_lumo_gap_eV": {"r²SCAN+rVV10": 7.22, "HSE06-D3(BJ)": 7.97}}, "the bound molecule": {"bonded_neighbours_Å": {"H95": "O94 0.99", "O134": "C133 1.43, Si121 1.64", "O165": "H167 0.97, H166 0.98", "H166": "O165 0.98"}, "bader_charges_e": {"H95": 0.64, "O134": -1.41, "O165": -1.23, "H166": 0.63, "sum over the atoms from the gas": 0.0}, "gap_eV": {"r²SCAN+rVV10": 4.79, "HSE06-D3(BJ)": 5.55}, "dipole_e_Å": 0.2}}, "vibrations": {"method": "r²SCAN+rVV10, harmonic, with imaginary wavenumbers written as negative", "moving_atoms": "H4O3", "zero_point_energy_less_the_reactants_eV": 0.12, "wavenumbers_per_cm": [3759, 3533, 3341, 3198, 1607, 1095, 939, 911, 879, 785, 733, 664, 601, 494, 414, 345, 298, 265, 218, 172, 98]}, "positions_Å": "O94 9.22 4.19 14.65; H95 9.45 4.06 15.60; Si121 12.73 5.00 17.13; C133 12.45 3.37 19.23; O134 11.90 3.91 18.02; O165 9.31 4.25 17.34; H166 10.16 3.94 17.72; H167 8.68 3.52 17.41"}, "reactions": [{"sort": "the group's removal with the co-reactant", "equation": "C₈H₁₁O₂Si* + H₂O → C₈H₁₂O₃Si + H*", "reacting_bonds": {"where_the_path's_search_began": "with its hydrogen going to an O atom bonded to two Si, for the first molecule that was tried", "bonds_to_form": ["Si121–O165", "H166–O98"], "bonds_to_break": ["O165–H166", "Si121–O98"]}, "outcome": "One saddle was found on the path.", "doubts": ["Some of these results are doubtful; see the notes after them."], "values": [{"quantity": "barrier, from the bound molecule to the highest saddle", "eV": {"r²SCAN+rVV10": 1.67, "HSE06-D3(BJ)": 1.69, "optB88-vdW": 1.68, "rev-vdW-DF2": 1.6, "ωB97M-V": 1.74}, "agreement": "The slab's 5 methods with dispersion span 0.14 eV, or 8% of r²SCAN+rVV10's value."}, {"quantity": "energy of the highest saddle, from the reactants apart", "eV": {"r²SCAN+rVV10": 0.91, "HSE06-D3(BJ)": 1.05, "optB88-vdW": 0.93, "rev-vdW-DF2": 0.92, "ωB97M-V": 1.05}, "agreement": "The slab's 5 methods with dispersion agree on the sign, and span 0.14 eV, or 15% of r²SCAN+rVV10's value."}, {"quantity": "reaction energy with all the products on the surface, from the reactants apart", "eV": {"r²SCAN+rVV10": -0.19, "HSE06-D3(BJ)": -0.06, "optB88-vdW": -0.12, "rev-vdW-DF2": -0.1, "ωB97M-V": -0.12}, "agreement": "The slab's 5 methods with dispersion agree on the sign, and span 0.13 eV, or 68% of r²SCAN+rVV10's value."}, {"quantity": "reaction energy with the by-product in the gas, from the reactants apart", "eV": {"r²SCAN+rVV10": 0.79, "HSE06-D3(BJ)": 0.94, "optB88-vdW": 1.12, "rev-vdW-DF2": 0.72, "ωB97M-V": 0.99}, "agreement": "The slab's 5 methods with dispersion agree on the sign, and span 0.40 eV, or 51% of r²SCAN+rVV10's value."}, {"quantity": "desorption energy of the by-product, which includes the surface's relaxation afterwards, with no barrier searched for", "eV": {"r²SCAN+rVV10": 0.99, "HSE06-D3(BJ)": 1.0, "optB88-vdW": 1.24, "rev-vdW-DF2": 0.82, "ωB97M-V": 1.11}, "agreement": "The slab's 5 methods with dispersion agree on the sign, and span 0.42 eV, or 42% of r²SCAN+rVV10's value."}], "states": [{"state": "the path's start", "is": "a minimum", "energy_eV": 0.22, "lengths_Å": {"Si121–O165": 2.04, "H166–O98": 2.4, "O165–H166": 0.98, "Si121–O98": 1.67}}, {"state": "the saddle", "is": "a saddle", "energy_eV": 0.91, "lengths_Å": {"Si121–O165": 1.77, "H166–O98": 1.36, "O165–H166": 1.09, "Si121–O98": 2.12}, "angles_deg": {"H166–O165–Si121": 90, "O98–Si121–O165": 69, "O165–H166–O98": 131, "Si121–O98–H166": 69}, "imaginary_wavenumber_per_cm": 477, "bonded_neighbours_Å": {"O98": "Si79 1.58, Si121 2.12", "Si121": "O134 1.63, O139 1.66, O165 1.77, O98 2.12, C127 1.86", "O165": "H167 0.98, H166 1.09, Si121 1.77", "H166": "O165 1.09"}, "bader_charges_e": {"O98": -1.58, "Si121": 3.22, "O165": -1.39, "H166": 0.66}, "gap_eV": {"r²SCAN+rVV10": 4.68, "HSE06-D3(BJ)": 5.48}, "dipole_e_Å": 0.13}, {"state": "the path's end", "is": "a minimum", "energy_eV": -0.19, "lengths_Å": {"Si121–O165": 1.64, "H166–O98": 0.97, "O165–H166": 1.78, "Si121–O98": 3.35}, "bonded_neighbours_Å": {"O98": "H166 0.97, Si79 1.60", "Si121": "O139 1.63, O134 1.63, O165 1.64, C127 1.85", "O165": "H167 0.97, Si121 1.64", "H166": "O98 0.97"}, "bader_charges_e": {"O98": -1.5, "Si121": 3.23, "O165": -1.45, "H166": 0.65}, "gap_eV": {"r²SCAN+rVV10": 4.7, "HSE06-D3(BJ)": 5.46}, "dipole_e_Å": 0.29}, {"state": "the surface after the step", "is": "a minimum", "lengths_Å": {"H166–O98": 0.97}, "bonded_neighbours_Å": {"O98": "H166 0.97, Si79 1.62", "H166": "O98 0.97"}, "bader_charges_e": {"O98": -1.46, "H166": 0.62}, "gap_eV": {"r²SCAN+rVV10": 4.98, "HSE06-D3(BJ)": 5.73}, "band_edges_from_the_vacuum_eV": {"r²SCAN+rVV10": {"highest_filled": -6.53, "lowest_empty": -1.56}, "HSE06-D3(BJ)": {"highest_filled": -6.95, "lowest_empty": -1.22}}, "dipole_e_Å": 0.09}, {"state": "the leaving gas", "is": "a molecule of SiC₈H₁₂O₃", "lengths_Å": {"Si121–O165": 1.63}, "bonded_neighbours_Å": {"Si121": "O134 1.63, O165 1.63, O139 1.63, C127 1.85", "O165": "H167 0.96, Si121 1.63"}, "bader_charges_e": {"Si121": 3.24, "O165": -1.43}, "homo_lumo_gap_eV": {"r²SCAN+rVV10": 5.14, "HSE06-D3(BJ)": 5.9}}], "vibrations_at_its_top": {"method": "r²SCAN+rVV10, harmonic, with imaginary wavenumbers written as negative", "moving_atoms": "C8H13O5Si", "zero_point_energy_less_the_reactants_eV": 0.03, "wavenumbers_per_cm": [3391, 3206, 3173, 3171, 3153, 3136, 3089, 3065, 3065, 3022, 2996, 2967, 2215, 1626, 1602, 1515, 1502, 1495, 1488, 1486, 1470, 1465, 1455, 1361, 1326, 1322, 1210, 1209, 1202, 1184, 1178, 1178, 1144, 1139, 1119, 1096, 1053, 1035, 1019, 1017, 994, 974, 938, 877, 870, 831, 774, 757, 741, 724, 692, 664, 634, 597, 533, 508, 434, 411, 402, 375, 332, 323, 293, 270, 237, 220, 214, 193, 174, 155, 139, 124, 117, 94, 88, 70, 60, 48, 38, 26, -439]}, "positions_Å": {"the saddle": "Si79 11.28 6.51 14.89; O98 11.67 5.30 15.84; Si121 12.33 4.10 17.46; C122 13.08 6.03 19.33; C123 13.69 7.18 19.82; C124 14.52 7.93 18.98; C125 14.72 7.52 17.67; C126 14.11 6.37 17.20; C127 13.27 5.60 18.01; H128 12.42 5.47 19.99; H129 13.52 7.50 20.84; H130 15.00 8.83 19.35; H131 15.35 8.10 17.01; H132 14.28 6.08 16.17; C133 9.77 4.92 18.17; O134 10.84 3.99 18.10; H135 8.84 4.38 18.01; H136 9.75 5.37 19.17; H137 9.87 5.71 17.42; C138 13.38 2.74 19.57; O139 13.10 2.82 18.20; H140 14.24 3.37 19.84; H141 12.53 3.06 20.19; H142 13.60 1.70 19.82; O165 12.45 3.22 15.92; H166 11.92 4.03 15.43; H167 12.03 2.33 15.92", "the surface after the step": "Si79 11.28 6.57 14.89; O98 11.66 5.38 15.92; H166 11.10 4.60 15.79"}, "notes_on_the_results": {"doubts": ["The path's start lies 0.97 eV above the adsorbed complex. No path up to it was converged, so a higher saddle may lie there."]}}], "rates": {"about": "Rates are by transition-state theory, from each named method's energies on r²SCAN+rVV10's structures, with a value for each temperature. The spread is the range of the methods' logarithms. rev-vdW-DF2 and optB88-vdW are close kin, so their agreement shows little. Gases are ideal, with their translation, rigid rotation, symmetry number and spin. Calculated vibrations are r²SCAN+rVV10's harmonic ones, of the whole molecule and of the surface's light atoms that it engages. A small imaginary one counts as real, and any under 50 cm⁻¹ is raised to that. Every site is taken to cover 0.2 nm², to match the calculated one, to ignore its neighbours and to trap each molecule that strikes it while it's empty. Desorption follows from that by detailed balance. “At once” marks a constant over kT/h, about 10¹³ s⁻¹, where this theory fails and no spread is given. A reaction's rate is how fast an unreacted site is converted for good, if that were its only reaction. A layer's group that leaves as a molecule counts as lost only once it's in the gas. The rate includes the wait for a molecule, so it can't exceed the collisions, and methods that all reach that limit may still differ on the barrier. Tunnelling, other conformers and a weakly bound molecule's free gliding are left out, so the spread isn't the whole error. These are single steps on an ideal face, and not rates of growth.", "celsius": [150, 250, 350, 450], "gas_pressure_Pa": 10, "log10_collisions_with_a_site_per_second": [4.8, 4.7, 4.7, 4.7], "the_whole_molecule": {"vibrations": "calculated", "entropy_of_adsorption_J_per_mol_K_at_250_C_and_1_bar": -153, "desorption": {"log10_prefactor_per_second_at_250_C": 16.5, "arrhenius_activation_energy_eV_at_250_C": {"r²SCAN+rVV10": 0.65, "rev-vdW-DF2": 0.57, "optB88-vdW": 0.64, "HSE06-D3(BJ)": 0.53, "ωB97M-V": 0.59}, "log10_rate_constant_per_second": {"r²SCAN+rVV10": [8.8, 10.3, 11.3, 12.0], "rev-vdW-DF2": [9.7, 11.0, 11.9, 12.5], "optB88-vdW": [8.9, 10.3, 11.3, 12.0], "HSE06-D3(BJ)": [10.1, 11.4, 12.2, 12.8], "ωB97M-V": [9.5, 10.9, 11.8, 12.4], "spread": [1.3, 1.1, 0.9, 0.8]}}, "log10_share_of_sites_taken_if_it_did_not_react": {"r²SCAN+rVV10": [-4.0, -5.5, -6.6, -7.3], "rev-vdW-DF2": [-4.9, -6.3, -7.2, -7.8], "optB88-vdW": [-4.1, -5.6, -6.6, -7.3], "HSE06-D3(BJ)": [-5.4, -6.6, -7.5, -8.1], "ωB97M-V": [-4.7, -6.1, -7.1, -7.7], "spread": [1.4, 1.1, 0.9, 0.8]}}, "reactions": [{"equation": "C₈H₁₁O₂Si* + H₂O → C₈H₁₂O₃Si + H*", "vibrations": "calculated", "over_its_transition_state_from_the_bound_molecule": {"log10_prefactor_per_second_at_250_C": 12.0, "arrhenius_activation_energy_eV_at_250_C": {"r²SCAN+rVV10": 1.57, "rev-vdW-DF2": 1.51, "optB88-vdW": 1.59, "HSE06-D3(BJ)": 1.6, "ωB97M-V": 1.65}, "log10_rate_constant_per_second": {"r²SCAN+rVV10": [-6.7, -3.1, -0.7, 1.1], "rev-vdW-DF2": [-5.9, -2.5, -0.2, 1.5], "optB88-vdW": [-6.9, -3.3, -0.8, 1.0], "HSE06-D3(BJ)": [-7.0, -3.4, -0.9, 0.9], "ωB97M-V": [-7.6, -3.8, -1.3, 0.5], "spread": [1.7, 1.3, 1.1, 1.0]}}, "log10_reverse_rate_constant_per_second": {"r²SCAN+rVV10": [-0.4, 2.0, 3.6, 4.7], "rev-vdW-DF2": [0.6, 2.8, 4.2, 5.3], "optB88-vdW": [0.3, 2.5, 4.0, 5.1], "HSE06-D3(BJ)": [-0.4, 1.9, 3.5, 4.7], "ωB97M-V": [-1.2, 1.3, 3.0, 4.3], "spread": [1.8, 1.5, 1.2, 1.0]}, "desorption_of_its_by_product": {"log10_prefactor_per_second_at_250_C": 19.0, "arrhenius_activation_energy_eV_at_250_C": {"r²SCAN+rVV10": 0.88, "rev-vdW-DF2": 0.71, "optB88-vdW": 1.13, "HSE06-D3(BJ)": 0.89, "ωB97M-V": 1.01}, "log10_rate_constant_per_second": {"r²SCAN+rVV10": [8.5, 10.5, 11.9, 12.8], "rev-vdW-DF2": [10.5, 12.1, "at once", "at once"], "optB88-vdW": [5.5, 8.1, 9.8, 11.1], "HSE06-D3(BJ)": [8.4, 10.4, 11.8, 12.7], "ωB97M-V": [7.0, 9.3, 10.8, 11.9], "spread": [5.0, 4.0, null, null]}}, "log10_chance_that_a_colliding_molecule_reacts_before_it_leaves": {"r²SCAN+rVV10": [-15.5, -13.4, -12.0, -10.9], "rev-vdW-DF2": [-15.6, -13.5, -12.1, -11.0], "optB88-vdW": [-15.7, -13.6, -12.1, -11.0], "HSE06-D3(BJ)": [-17.2, -14.8, -13.1, -11.9], "ωB97M-V": [-17.1, -14.7, -13.1, -11.8], "spread": [1.7, 1.4, 1.1, 1.0]}, "log10_rate_per_site_per_second": {"r²SCAN+rVV10": [-10.7, -8.7, -7.3, -6.2], "rev-vdW-DF2": [-10.8, -8.8, -7.4, -6.3], "optB88-vdW": [-11.0, -8.9, -7.4, -6.4], "HSE06-D3(BJ)": [-12.4, -10.0, -8.4, -7.2], "ωB97M-V": [-12.3, -10.0, -8.4, -7.2], "spread": [1.7, 1.3, 1.1, 1.0]}}]}, "notes_on_the_results": {"doubts": ["The layer is crowded, in that its weakest molecule gains 0.4 eV less than a lone one in r²SCAN+rVV10. Any one molecule's loss can relieve that, so a fast loss may only thin the layer."]}, "run_times": ["r²SCAN+rVV10 relaxation, with the learned potential PET-MAD choosing the steps, 6 runs (143 to 167 atoms): 97 to 897 s each on 16 vCPUs (AMD EPYC, Intel Xeon).", "r²SCAN+rVV10 single point, with a search for lower electronic states, 9 runs (143 to 167 atoms): 95 to 511 s each on 16 vCPUs (AMD EPYC, Intel Xeon).", "r²SCAN+rVV10 relaxation of a molecule in the DFT code, with the learned potential PET-MAD choosing the steps, 2 runs (3 to 24 atoms): 14 to 62 s each on 8 vCPUs (AMD EPYC).", "r²SCAN+rVV10 single point of a molecule in the DFT code, with a search for lower electronic states, 2 runs (3 to 24 atoms): 15 to 240 s each on 8 vCPUs (AMD EPYC, Intel Xeon).", "search for the step's paths with the learned potential PET-MAD and D3(BJ) (167 atoms): 7,125 s on 32 vCPUs (AMD EPYC).", "r²SCAN+rVV10 search for saddles and their ends in the DFT code, with the learned potential PET-MAD choosing the steps (167 atoms): 1,349 s on 16 vCPUs (Intel Xeon).", "anneals by molecular dynamics, and relaxations with a learned potential, and not DFT (143 atoms): 70 s on one shared H100.", "rev-vdW-DF2 single point of a molecule in the DFT code, with a search for lower electronic states, 2 runs (3 to 24 atoms): 9 to 124 s each on 8 vCPUs (AMD EPYC, Intel Xeon).", "optB88-vdW single point of a molecule in the DFT code, with a search for lower electronic states, 2 runs (3 to 24 atoms): 16 to 130 s each on 8 vCPUs (AMD EPYC, Intel Xeon).", "HSE06-D3(BJ) single point of a molecule in the DFT code, with a search for lower electronic states (3 atoms): 10 s on 8 vCPUs (AMD EPYC).", "ωB97M-V single point of a molecule in the DFT code, with a search for lower electronic states (3 atoms): 44 s on 8 vCPUs (AMD EPYC).", "HSE06-D3(BJ) single point of a molecule in the DFT code, with a search for lower electronic states (24 atoms): 246 s on 16 vCPUs (Intel Xeon).", "ωB97M-V single point of a molecule in the DFT code, with a search for lower electronic states (24 atoms): 420 s on 16 vCPUs (Intel Xeon).", "rev-vdW-DF2 single point, with a search for lower electronic states (164 atoms): 79 s on 16 vCPUs (Intel Xeon).", "optB88-vdW single point, with a search for lower electronic states (164 atoms): 102 s on 16 vCPUs (Intel Xeon).", "HSE06-D3(BJ) single point, with a search for lower electronic states (164 atoms): 253 s on 16 vCPUs (AMD EPYC).", "ωB97M-V single point, with a search for lower electronic states (164 atoms): 1,629 s on 16 vCPUs (Intel Xeon).", "rev-vdW-DF2 single points on 4 structures in the DFT code, with a search for lower electronic states (167 atoms): 169 s on 16 vCPUs (AMD EPYC).", "optB88-vdW single points on 4 structures in the DFT code, with a search for lower electronic states (167 atoms): 268 s on 16 vCPUs (AMD EPYC).", "HSE06-D3(BJ) single points on 4 structures in the DFT code, with a search for lower electronic states (167 atoms): 2,496 s on 16 vCPUs (Intel Xeon).", "ωB97M-V single points on 4 structures in the DFT code, with a search for lower electronic states (167 atoms): 9,349 s on 16 vCPUs (Intel Xeon).", "r²SCAN+rVV10 force constants by finite differences in the DFT code, 11 runs (143 to 167 atoms): 452 to 3,622 s each on 16 vCPUs (AMD EPYC, Intel Xeon).", "r²SCAN+rVV10 force constants by finite differences in the DFT code, 2 runs (3 to 24 atoms): 57 to 1,372 s each on 8 vCPUs (AMD EPYC, Intel Xeon)."]}